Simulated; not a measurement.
{"formula": "CaMn7O12", "space_group": "Im-3", "property": "vacancy", "of": {"defect": "Ca vacancy", "charge": 0}, "method": {"name": "r²SCAN+U (U = 1.7 eV on Mn) supercell, relaxed in a fixed cell", "program": "dft", "known_error": ""}, "notes": ["It is in a ferromagnetic supercell of 80 atoms that repeats every 10.4 Å.", "No start put an electron or a hole on a chosen atom, so a lower state in which one is trapped may have been missed.", "In the compound the chemical potential of Ca is at most its element's, and wherever it is lower, the vacancy costs less by as much.", "The remaining notes are on the crystal's structure and ground state.", "r²SCAN+U can choose the wrong magnetic order, or give one to a crystal that really has none."], "caution": "The crystal's structure or ground state is in some doubt; see the notes after the results.", "structure": {"cell": {"a": 7.388}, "sites": [["Ca", "2a", 0, 0, 0], ["Mn", "6b", 0, 0.5, 0.5], ["Mn", "8c", 0.25, 0.25, 0.25], ["O", "24g", 0, 0.1783, 0.309]], "relaxed_in": "r²SCAN+U (U = 1.7 eV on Mn)", "starting_structure": "a calculated one from the Materials Project"}, "values": {"formation_energy_with_its_atom_put_in_its_element_eV": 6.99, "the_same_with_no_atom_moved_eV": 7.96, "element_as": "fcc Ca (space group Fm-3m)", "change_of_net_moment_muB": -2.0}, "ground_state": {"method": "r²SCAN+U", "program": "dft", "energy_above_hull_meV_per_atom": 0, "magnetic_order": "ferromagnetic", "kind_of_order_is_decided_in_this_method": false}, "notes_on_the_results": {"notes": ["Relaxing moves the nearest atoms: 12 O by 0.11 Å outwards.", "A learned potential (PET-OMat) gave DFT its first guess, and found no other low minimum by pushing the atoms around this vacancy.", "The remaining notes are on the crystal's structure and ground state.", "The Mn ions lie on a symmetry axis and, by a rough count from the net moment, may have their d level partly filled, and no run started from a Jahn–Teller distortion that alternates from ion to ion. So r²SCAN+U could have missed a gap that needs such a distortion, or an order of the orbitals or charges.", "The ground state's Fermi level lies about 1.0 eV above a gap of about 0.5 eV, with 3 electrons between them for every 20 atoms.", "The crystal comes out as a metal with its U, which suits insulators: a U favours moments, and an order of charges or orbitals that would open a gap can be missed."]}, "run_times": {"this_property": ["The learned potential PET-OMat, relaxations of a supercell with a vacancy (79 atoms, 1 defect position): 33 s on 16 vCPUs (Intel Xeon).", "r²SCAN+U relaxation in a fixed cell, 2 runs (3×3×3 k-mesh, spin-polarised, 4 steps): 34 s (79 atoms) and 39 s (80 atoms) on 16 vCPUs (AMD EPYC).", "r²SCAN+U single point, 3 runs (spin-polarised): from 27 s (79 atoms, 3×3×3 k-mesh) to 87 s (79 atoms, 6×6×6 k-mesh) on 16 vCPUs, summing to 2.4 min.", "r²SCAN+U single point (20 atoms, 108 k-points, spin-polarised): 17 s on 4 vCPUs (AMD EPYC).", "Together these used 68 vCPU-minutes.", "Its runs, timed or not, include those on the perfect crystal, but not any shared ones behind its element's energy."]}}